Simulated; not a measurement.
{"formula": "C16H22CuN4O10", "space_group": "P-1", "property": "refractive index and optical absorption", "method": {"name": "r²SCAN+rVV10 by independent particles, moved to HSE06's gap, without excitons, local fields, phonons or spin–orbit coupling", "program": "dft", "known_error": "We have no test on magnets, and in our tests on 54 other crystals with direct gaps over 1.2 eV, it missed the refractive index measured below the gap by 3% on average."}, "notes": ["In a magnet one shift for all transitions is crude, and those within an ion's own shell, which colour many such crystals, are missing. Local fields, which are strong in a molecule or a molecular ion, would lower the index most along its bonds, and can halve the birefringence, though they hardly changed a carbonate's.", "The onsets share the error of HSE06's gap. In our tests on nine magnetic oxides of copper, HSE06's gap was always wider than the measured one, by 1.4 eV on average.", "Coordinates of k are in the reciprocal axes of the conventional cell.", "The remaining notes are on the crystal's structure and ground state.", "r²SCAN binds monovalent Cu in oxides too weakly against divalent Cu and the metal, by about 0.1 eV for each Cu atom in our test against measurement. So it makes Cu₂O unstable against CuO and Cu, though the real one is stable.", "Without a U, the gap in r²SCAN+rVV10 of a compound with moments on an open d shell can be several times too narrow.", "r²SCAN+rVV10 can choose the wrong magnetic order, or give one to a crystal that really has none."], "caution": "Some of these results are doubtful; see the notes after them.", "structure": {"cell": {"a": 6.793, "b": 7.878, "c": 9.432, "alpha": 96.72, "beta": 108.7, "gamma": 104.4}, "sites": [["N", "2i", 0.2378, 0.1586, 0.6778], ["N", "2i", 0.277, 0.9276, 0.5264], ["H", "2i", 0.0791, 0.6003, 0.9154], ["H", "2i", 0.2051, 0.3566, 0.8216], ["H", "2i", 0.2054, 0.5663, 0.6379], ["H", "2i", 0.2252, 0.0772, 0.7558], ["H", "2i", 0.2362, 0.4557, 0.3881], ["H", "2i", 0.2717, 0.151, 0.3316], ["H", "2i", 0.3107, 0.8701, 0.6191], ["H", "2i", 0.2783, 0.8674, 0.4256], ["H", "2i", 0.3042, 0.4435, 0.1643], ["H", "2i", 0.36, 0.6318, 0.0047], ["H", "2i", 0.4058, 0.2892, 0.1374], ["Cu", "1a", 0, 0, 0], ["C", "2i", 0.214, 0.7585, 0.1395], ["C", "2i", 0.2201, 0.3239, 0.7116], ["C", "2i", 0.2191, 0.4341, 0.6099], ["C", "2i", 0.236, 0.7003, 0.9872], ["C", "2i", 0.2368, 0.3702, 0.4705], ["C", "2i", 0.2574, 0.2025, 0.4379], ["C", "2i", 0.259, 0.0927, 0.5459], ["C", "2i", 0.2765, 0.8388, 0.8939], ["O", "2i", 0.1419, 0.8902, 0.1602], ["O", "2i", 0.1796, 0.9591, 0.8864], ["O", "2i", 0.2645, 0.6705, 0.2399], ["O", "2i", 0.2758, 0.3278, 0.0994], ["O", "2i", 0.3968, 0.8287, 0.8194]], "relaxed_in": "r²SCAN+rVV10", "starting_structure": "a measured one from the Crystallography Open Database"}, "values": {"refractive_index_at_long_wavelengths": 1.7, "electronic_permittivity": 2.88, "refractive_index_at_589_nm": 1.73, "refractive_index_at_589_nm_by_polarisation": {"at 40° from a": 1.51, "at 8° from c": 1.76, "at 17° from b": 1.89}, "birefringence_at_long_wavelengths": 0.344, "birefringence_at_589_nm": 0.376, "abbe_number": 32, "onset_of_direct_absorption_at_1_per_μm_eV": 4.02, "onset_above_band_gap_eV": 0.12, "onset_of_direct_absorption_at_10_per_μm_eV": 5.03, "direct_absorption_at_589_nm_per_μm": 0, "efficiency_of_an_ideal_solar_cell_0.5_μm_thick_by_direct_absorption_percent": 0.0}, "ground_state": {"method": "r²SCAN+rVV10", "program": "dft", "energy_above_hull_meV_per_atom": 146, "magnetic_order": "ferromagnetic", "kind_of_order_is_decided_in_this_method": false}, "notes_on_the_results": {"notes": ["Every transition is moved up by 1.62 eV, which makes the least direct gap 3.90 eV, as in HSE06. That is also its band gap.", "The transition across r²SCAN+rVV10's least direct gap, at the zone-boundary point k = (0.5, 0, −0.5), is forbidden or nearly so: its Kane energy 2|p|²/m is under 0.01 eV. The first transition at that point whose mean Kane energy is 1 eV or more lies 1.24 eV higher.", "Some polarisation reaches 1 per μm at 3.97 eV, but from 4.07 to 4.57 eV none does, and only at 5.11 eV do they all. The first polarisation lies at 22° from b and the last at 34° from a, 88° apart. In between, the strongest absorption falls back to 0.00 per μm, at 4.29 eV.", "Up to 11 eV, the mean ε₂, smoothed by 0.1 eV, has 5 peaks, of which the lowest in energy and the most prominent are 2.9 at 5.2 eV, 2.6 at 6.1 eV, 1.9 at 7.6 eV and 3.1 at 8.6 eV.", "A weaker band lies below the main absorption, and the onset at 1 per μm may be either's.", "The remaining notes are on the crystal's structure and ground state.", "The magnetic order is undecided, since the lowest states are too close to rank with confidence."]}, "run_times": {"this_property": ["HSE06 single point with band energies (53 atoms, 18 k-points, bands at 8 k-points, spin-polarised): 67 s on 16 vCPUs (Intel Xeon).", "r²SCAN+rVV10 single point with independent-particle optics (53 atoms, 96 k-points, 211 bands, k·p interpolation between the k-points, spin-polarised): 2.1 min on 16 vCPUs (AMD EPYC).", "r²SCAN+rVV10 single point with independent-particle optics (53 atoms, 96 k-points, 1 k-point for the optics, 67 empty bands, spin-polarised): 1.8 min on 16 vCPUs (AMD EPYC).", "Together these used 81 vCPU-minutes."]}}